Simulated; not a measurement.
{"subject": "Diffusion of one S adatom on Pd(100)", "series": ["Adatoms on Pd(100), in which the adatom changes", "S adatoms on metals' fcc (100) faces, in which the substrate's metal changes"], "substrate": "The cell has Pd₈₀ and one adatom, in 10.96 × 10.96 Å at 90°, and is 23.2 Å high. It was cut from the fcc crystal (a = 3.875 Å in PBEsol), with close-packed rows along x, and its lowest 32 atoms are held. The clean slab was relaxed in each semilocal method, also from one random shake, which found nothing lower by over 0.02 eV. No other reconstruction was tried, whatever the real face does.", "method": {"PBEsol": "Plane-wave PAW in the DFT code, with a cutoff of 420 eV (the middle of a smooth one), 3 × 3 k-points centred on Γ, Gaussian smearing of 0.15 eV extrapolated to zero, and a dipole correction. Sites and saddles were run without spin, unless a test of each found a lower magnetic state. Each site and saddle is converged to 0.03 eV/Å on DFT's own forces, and each saddle's DFT curvature along its path is negative or nearly zero, unless a doubt says otherwise. Forces had an SCF tolerance of 1e-6 eV an atom, which is looser than the default. Each energy had the default, and the program's search for lower electronic states. In a magnetic slab that search keeps the order of the slab's moments.", "r²SCAN+rVV10": "Converged in the same way at its own lattice constant (+0.4%), with a cutoff of 450 eV. Its points began at PBEsol's, and it had no search of its own for other sites or paths.", "RPBE": "Converged in the same way at its own lattice constant (+2.7%), with a cutoff of 420 eV. Its points began at PBEsol's, and it had no search of its own for other sites or paths.", "search": "The learned potential PET-MAD-S v1.6.0, corrected to this case's 6 PBEsol points, proposed the structures. From 5 unlike places it found 1 site and traced 1 path between sites. Exchange with the surface's atoms isn't covered. Every energy here is DFT's, but which sites a saddle joins, and the stability of each point in other directions, rest on that corrected potential.", "left_out": "The energies have no zero-point or thermal part, and no spin–orbit coupling. The cell is neutral, and the surface has no defects but those named."}, "known_errors": ["Against 87 measured barriers on flat faces, mostly of metals, r²SCAN+rVV10's median error is 26% (0.08 eV), more often too high than too low, which misses our mark of 20%. Between cases that share an adatom or a substrate and differ by over 0.1 eV, it has the right order in 169 of 186 pairs, with a mean error of 47% of the mean difference. The measurements have errors too, and those of different laboratories sometimes differ severalfold. On the 67 that all three have, the median errors are 25% in r²SCAN+rVV10, 26% in PBEsol and 19% in RPBE.", "Against 26 measured adsorption energies of metal atoms, nearly all on metals, r²SCAN+rVV10's median error is 26% (0.53 eV; always guessing the measured median gives 15%), and it binds too strongly in 21. That misses our mark of 10%.", "A harder search from other starts, begun on another potential, was made for 24 random cases of this sort. It changed none of 31 barriers by over 0.03 eV, and 2 more had a value in only one of the searches. Rearranged structures are only met by chance, and it met one over 0.1 eV below the usual search's lowest in 1 of those cases. In one its lowest site was 1.6 eV (20%) higher.", "In 15 random cases on flat metals, two more layers with a finer k-mesh and more vacuum changed barriers by a mean of 0.01 eV (2% of their mean size) and at most 0.03 eV, and adsorption energies by a mean of 0.04 eV (1% or less of their mean size) and at most 0.14 eV. In 1 case the larger cell gave no barrier. In one more the two cells' lowest sites were unlike structures, 2.8 eV apart.", "In 11 random cases on flat metals, a wider cell changed barriers by a mean of 0.01 eV (3% of their mean size) and at most 0.07 eV, and adsorption energies by a mean of 0.04 eV (1% of their mean size) and at most 0.11 eV. In one more the two cells' lowest sites were unlike structures, 1.1 eV apart."], "meanings": "An adsorption energy is from the clean slab and the free atom, and is negative where the atom binds. A barrier for hopping is the highest saddle on the lowest route that was found from the adatom's lowest site to a copy of it, less that site's energy. A structure counts as rearranged, and not as a site, if an atom of the slab has left its place, or if the adatom lies over 2 Å below where it would touch the slab from above (by covalent radii).", "doubts": ["Some of these results are doubtful; see the notes after them."], "energies_eV": {"barrier for hopping, in the easiest direction": {"PBEsol": 1.389, "r²SCAN+rVV10": 1.267, "RPBE": 1.152}, "adsorption energy": {"PBEsol": -6.32, "r²SCAN+rVV10": -5.827, "RPBE": -5.066}}, "agreement_between_methods": ["The barrier for hopping spans 0.237 eV among these 3 methods, or 19% of their mean size.", "The adsorption energy spans 1.254 eV among these 3 methods, or 22% of their mean size.", "They agree on the sign of each energy that more than one of them gives."], "rates_per_second": {"about": "At 25, 100, 250 and 400 °C, for crossing one copy of that saddle from the site that its barrier counts from, by transition-state theory with no tunnelling or recrossing. Every method takes PBEsol's prefactors, which treat the adatom alone, on a held slab, as a quantum harmonic oscillator. The prefactors haven't been checked against measurements, and an error of 0.1 eV in a barrier changes a rate 49-fold at 25 °C and 5.6-fold at 400 °C.", "hopping, in the easiest direction": {"prefactor": "6.0e12, 5.9e12, 5.9e12, 5.9e12 (from vibrations of 7.7, 8.4 and 8.4 THz at the site, and 9.2 and 10.1 THz across the saddle)", "PBEsol": "2.0e-11, 1.0e-6, 2.4e-1, 2.3e2", "r²SCAN+rVV10": "2.3e-9, 4.6e-5, 3.7e0, 1.9e3", "RPBE": "2.0e-7, 1.6e-3, 4.7e1, 1.4e4", "fastest_over_slowest": "1.0e4, 1.6e3, 1.9e2, 59"}}, "routes_in_PBEsol": {"barrier for hopping, in the easiest direction": "Routes of this height span the whole plane. On the corrected potential one of them has 1 move, of 2.7 Å, and advances by (0.0, 2.7) Å."}, "sites_and_saddles_in_PBEsol": {"lowest site": {"place": "a fourfold hollow", "nearest_neighbours_A": "4 Pd at 2.28", "height_over_the_clean_slab's_outermost_atom_A": 1.2, "most_displaced_atom_of_the_slab": "Pd, by 0.09 Å", "adatom's_Bader_charge_e": -0.17, "adatom's_Hirshfeld_moment_muB": 0.0, "change_in_the_work_function_eV": 0.02, "atoms_around_the_adatom_A": "S 0.00 0.00 0.00; Pd -1.40 -1.40 -1.12; Pd 1.40 1.40 -1.12; Pd -1.40 1.40 -1.12; Pd 1.40 -1.40 -1.12; Pd 0.00 0.00 -3.11; Pd -2.74 0.00 -3.09; Pd 0.00 2.74 -3.09; Pd 0.00 -2.74 -3.09; Pd 2.74 0.00 -3.09"}, "saddle of the hop": {"energy_over_the_lowest_site_eV": 1.389, "place": "a bridge", "nearest_neighbours_A": "2 Pd at 2.17", "height_over_the_clean_slab's_outermost_atom_A": 1.62, "most_displaced_atom_of_the_slab": "Pd, by 0.13 Å", "adatom's_Bader_charge_e": -0.18, "adatom's_Hirshfeld_moment_muB": 0.0, "change_in_the_work_function_eV": 0.07, "adatom's_rough_share_of_the_motion_along_the_path": 0.93, "atoms_around_the_adatom_A": "S 0.00 0.00 0.00; Pd 1.49 0.00 -1.58; Pd -1.49 0.00 -1.58; Pd 1.38 2.75 -1.60; Pd 1.38 -2.75 -1.60; Pd -1.38 2.75 -1.60; Pd -1.38 -2.75 -1.60; Pd 0.00 -1.37 -3.51; Pd 0.00 1.37 -3.51"}}, "clean_surface": {"work_function_eV": {"PBEsol": 5.24, "r²SCAN+rVV10": 5.14, "RPBE": 4.89}, "top_layer's_d_band_centre_from_the_Fermi_level_eV": {"PBEsol": {"Pd": -1.73}}, "largest_Hirshfeld_moment_of_an_atom_muB": {"PBEsol": 0.0, "r²SCAN+rVV10": 0.47, "RPBE": 0.32}}, "free_atom": {"moment_muB": {"PBEsol": 2.0, "r²SCAN+rVV10": 2.0, "RPBE": 2.0}}, "notes_on_the_results": {"doubts": ["For the lowest site and saddle of the hop, the program warned in RPBE that it couldn't confirm the electronic state as the lowest.", "The clean slab is magnetic in r²SCAN+rVV10 (up to 0.47 μB on an atom) and RPBE (up to 0.32 μB on an atom), but not in PBEsol. That magnetism may be an error of the functional, which its values then carry."]}, "run_times": ["r²SCAN+rVV10 relaxation of a bulk metal in the DFT code (1 atoms): 9 s on 8 vCPUs (AMD EPYC).", "r²SCAN+rVV10 relaxation of a clean slab (80 atoms): 1,175 s on 16 vCPUs (AMD EPYC).", "PBEsol relaxation of a bulk metal in the DFT code (1 atoms): 7 s on 8 vCPUs (AMD EPYC).", "PBEsol relaxation of a clean slab, 2 runs (80 atoms): 53 to 284 s each on 16 vCPUs (AMD EPYC).", "search for sites and paths on the learned potential PET-MAD-S v1.6.0 (81 atoms): 65 s on 8 vCPUs (Intel Xeon).", "PBEsol single points that steer the search in the DFT code (81 atoms): 14 s on one H100.", "search for sites and paths on the learned potential PET-MAD-S v1.6.0, corrected to the DFT points so far, 2 runs (81 atoms): 126 to 139 s each on 8 vCPUs (Intel Xeon).", "PBEsol points that settle a minimum, and its search for lower states, in the DFT code (81 atoms): 35 s on one H100.", "PBEsol points that settle a saddle, and its search for lower states, in the DFT code (81 atoms): 34 s on one H100.", "PBEsol single point of a clean slab, with the search for lower states, in the DFT code (80 atoms): 264 s on 16 vCPUs (AMD EPYC).", "PBEsol states of a free atom in the DFT code (1 atoms): 37 s on 8 vCPUs (AMD EPYC).", "PBEsol single points for the adatom's vibrations in the DFT code, 2 runs (81 atoms): 19 to 28 s each on one H100.", "r²SCAN+rVV10 single point of a clean slab, with the search for lower states, in the DFT code (80 atoms): 378 s on 16 vCPUs (AMD EPYC).", "r²SCAN+rVV10 states of a free atom in the DFT code (1 atoms): 236 s on 8 vCPUs (AMD EPYC).", "r²SCAN+rVV10 points that settle a minimum, and its search for lower states, in the DFT code (81 atoms): 41 s on one H100.", "r²SCAN+rVV10 points that settle a saddle, and its search for lower states, in the DFT code (81 atoms): 65 s on one H100.", "RPBE relaxation of a bulk metal in the DFT code (1 atoms): 12 s on 8 vCPUs (AMD EPYC).", "RPBE relaxation of a clean slab, 2 runs (80 atoms): 61 to 484 s each on 16 vCPUs (AMD EPYC).", "RPBE single point of a clean slab, with the search for lower states, in the DFT code (80 atoms): 442 s on 16 vCPUs (AMD EPYC).", "RPBE states of a free atom in the DFT code (1 atoms): 31 s on 8 vCPUs (AMD EPYC).", "RPBE points that settle a minimum, and its search for lower states, in the DFT code (81 atoms): 62 s on one H100.", "RPBE points that settle a saddle, and its search for lower states, in the DFT code (81 atoms): 52 s on one H100."]}